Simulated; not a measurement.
{"formula": "NbB5O10", "space_group": "P2_1/c", "property": "orbital make-up of the electronic states", "method": {"name": "r²SCAN, with Löwdin's projections of the states", "program": "our DFT code", "known_error": "In our tests on 61 crystals, our DFT code and VASP agreed within 0.05 eV on a centre and 1 point on a share nine times in ten, but another choice of orbitals often changes a share by 10 to 60% of itself, and typically moves a centre by 0.1 eV, or by 0.3 for an early metal's d and 0.7 for a metal's p."}, "notes": ["Our DFT code projects the states on free atoms' orbitals, made orthogonal by Löwdin's method, and our own script averages over energy, so counts and shares are approximate.", "A shell's centre is the mean energy of the middle 80% of its filled states, over all its element's atoms, and its marks are the means around their 10% and 90% points. Its count includes its share of the bonds, so a formally empty shell has one too.", "What a shell has below the lowest energy that is counted, as in the 2s bands of N, O and F, is left out, so its count can be short.", "Energies are from the valence-band top, and states are counted down to −12 eV. A shell may have gaps between its marks, so its centre is a mean and needn't be a level. Weight in a distant band can pull a mark far out, and the centre too.", "The shares of the highest filled and the lowest empty state are means over any states that are degenerate with them. Those within 0.3 eV can differ, since a flatter band nearby can outweigh that state.", "The rest of the states lies in shells that aren't named, such as most elements' outer s, or in no orbital, as between the atoms. Most metals' empty p shells aren't projected on, so their neighbours' counts and shares take in part of that weight.", "The remaining notes are on the crystal's structure and ground state.", "In a wide-gap oxide of Ti, V, Nb, Ta, Mo or W, the gap in r²SCAN is typically 0 to 15% below the measured edge of absorption, by our tests."], "caution": "The crystal's structure or ground state is in some doubt; see the notes after the results.", "structure": {"cell": {"a": 7.525, "b": 14.823, "c": 7.502, "beta": 87.51}, "sites": [["Nb", "4e", 0.1448, 0.1227, 0.4646], ["B", "4e", 0.2229, 0.7261, 0.9917], ["B", "4e", 0.2229, 0.0287, 0.0894], ["B", "4e", 0.223, 0.5034, 0.2858], ["B", "4e", 0.3279, 0.6181, 0.4878], ["B", "4e", 0.5277, 0.7524, 0.9802], ["O", "4e", 0.0814, 0.665, -0.0073], ["O", "4e", 0.1893, 0.6871, 0.5222], ["O", "4e", 0.1691, 0.0531, 0.923], ["O", "4e", 0.1717, 0.0867, 0.231], ["O", "4e", 0.181, 0.0261, 0.6141], ["O", "4e", 0.3092, 0.5474, 0.6227], ["O", "4e", 0.3042, 0.5818, 0.3069], ["O", "4e", 0.3914, 0.692, 0.9609], ["O", "4e", 0.3021, 0.214, 0.5106], ["O", "4e", 0.5065, 0.6587, 0.4922]], "relaxed_in": "r²SCAN", "starting_structure": "a calculated one from the Alexandria database"}, "values": {"filled_shells": {"Nb 4d": {"electrons_per_atom": 2.6, "centre_eV": -4.43, "lower_mark_eV": -7.2, "upper_mark_eV": -2.2}, "B 2p": {"electrons_per_atom": 1.1, "centre_eV": -4.55, "lower_mark_eV": -6.6, "upper_mark_eV": -1.7}, "O 2p": {"electrons_per_atom": 4.8, "centre_eV": -2.88, "lower_mark_eV": -6.8, "upper_mark_eV": -0.3}}, "shares_within_0.3_eV_of_the_valence_band_top_percent": {"O 2p": 94, "B 2p": 3, "Nb 4d": 1, "the rest": 2}, "shares_within_0.3_eV_of_the_conduction_band_bottom_percent": {"Nb 4d": 65, "O 2p": 25, "B 2p": 5, "the rest": 5}, "shares_of_the_highest_filled_state_percent": {"O 2p": 93, "B 2p": 6, "the rest": 1}, "shares_of_the_lowest_empty_state_percent": {"Nb 4d": 63, "O 2p": 22, "B 2p": 11, "the rest": 4}}, "ground_state": {"method": "r²SCAN", "program": "our DFT code", "energy_above_hull_meV_per_atom": 112, "magnetic_order": "none"}, "notes_on_the_results": {"notes": ["The remaining notes are on the crystal's structure and ground state.", "The crystal's relaxation moved far from the starting structure."]}, "run_times": {"this_property": ["Our DFT code, r²SCAN single point with density of states (64 atoms, 48 k-points, 256-point k-mesh for the density of states): 5.4 min on 16 vCPUs (Intel Xeon)."]}}